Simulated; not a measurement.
{"formula": "CuGaTeSe", "space_group": "I2_12_12_1", "property": "surface energy and band edges", "of": {"face": "(1 1 0)", "terminations": ["CuGaTe2, with CuGaSe2 at 2.05 Å beneath it as cut", "CuGaSe2, with CuGaTe2 at 2.05 Å beneath it as cut"]}, "method": {"name": "r²SCAN+rVV10 on a slab, with HSE06 for the band edges that are marked so", "program": "dft", "known_error": "In our tests on ten faces, ionisation energies were on average 0.4 eV off in HSE06 and 0.8 in r²SCAN, and up to 1.1 and 1.7 too low (MgO), and seven faces' affinities 0.3 and 0.4 eV off on average, and up to 0.9 and 1.2; the surface energy is untested."}, "notes": ["The cut breaks 2.1 Cu–Se (2.42 Å), 2.1 Cu–Te (2.54 Å), 2.1 Ga–Se (2.46 Å) and 2.1 Ga–Te (2.60 Å) bonds per nm², for the two new faces together.", "The slab's two sides differ, so its energy and stress are their means, and any pair of numbers is in the order of the terminations.", "The slab is bare and stoichiometric. A learned potential (PET-OMat) chose its cut and starting positions, from which r²SCAN+rVV10 relaxed it, with its middle held. A reconstruction may have been missed.", "The remaining notes are on the crystal's structure and ground state.", "r²SCAN+rVV10 puts Cu's and Ag's filled d levels too high, so such a compound's gap is typically 0.6 to 1.1 eV too narrow, and can close.", "With spin–orbit coupling a gap in r²SCAN+rVV10 is usually too narrow, so it needn't be nearer the real one than the gap without."], "values": {"mean_surface_energy_J_per_m2": 0.5, "ionisation_energy_eV": [4.91, 4.97], "electron_affinity_eV": [4.35, 4.4], "ionisation_energy_hse06_eV": [5.34, 5.38], "electron_affinity_hse06_eV": [4.11, 4.15], "mean_tensile_surface_stress_averaged_over_directions_N_per_m": 0.5, "outer_atoms_move_out_from_slab_middle_A": [{"Te": {"least": 0.08, "greatest": 0.48}, "Cu": -0.65, "Ga": -0.63}, {"Se": {"least": -0.07, "greatest": 0.27}, "Cu": -0.52, "Ga": -0.55}]}, "structure": {"cell": {"a": 5.789, "b": 5.816, "c": 11.484}, "sites": [["Cu", "4c", 0, 0.25, 0.1121], ["Ga", "4c", 0, 0.25, 0.6184], ["Te", "4a", 0.7656, 0, 0.25], ["Se", "4b", 0.25, 0.0001, 0]], "relaxed_in": "r²SCAN+rVV10", "starting_structure": "a calculated one from the Materials Project", "slab": {"atoms": 40, "thickness_A": 20.5, "surface_cell": {"a": 7.06, "b": 7.06, "gamma": 108.9}}}, "ground_state": {"method": "r²SCAN+rVV10", "program": "dft", "energy_above_hull_meV_per_atom": 24, "magnetic_order": "none"}, "notes_on_the_results": {"notes": ["The values leave out spin–orbit coupling, which takes the crystal's gap from 0.56 to 0.44 eV, and can move both band edges."]}, "run_times": {"this_property": ["The learned potential PET-OMat, first guess at the structure, which DFT may not use (8 atoms): 7 s on 4 vCPUs (Intel Xeon).", "The learned potential PET-OMat, screening and relaxations of candidate slabs, 3 runs (at most 128 atoms): from 44 s (1 face) to 4.9 min (14 faces) on 16 vCPUs (AMD EPYC), summing to 6.5 min.", "r²SCAN+rVV10 single point, 9 runs (cell with vacuum): from 10 s (24 atoms, 9 k-points) to 42 s (40 atoms, 16 k-points) on 16 vCPUs, summing to 3.7 min.", "r²SCAN+rVV10 single point, 6 runs: from 17 s (8 atoms, 140 k-points) to 69 s (24 atoms, 20 k-points, cell with vacuum) on 4 vCPUs, summing to 4.7 min.", "r²SCAN+rVV10 relaxation in a fixed cell, 3 runs (24 atoms, 16 k-points, cell with vacuum): from 73 s (5 steps) to 1.8 min (6 steps) on 4 vCPUs, summing to 4.6 min.", "r²SCAN+rVV10 relaxation in a fixed cell, 3 runs (16 k-points, cell with vacuum): from 60 s to 2.0 min (both of those: 32 atoms, 5 steps) on 16 vCPUs, summing to 4.2 min.", "r²SCAN+rVV10 single point with band energies, 3 runs (cell with vacuum): from 45 s (32 atoms, 20 k-points, bands at 29 k-points) to 1.8 min (40 atoms, 16 k-points, bands at 20 k-points) on 16 vCPUs, summing to 4.2 min.", "r²SCAN+rVV10 single point with band energies, 2 runs (8 atoms, bands at 1 k-point): 8 s (75 k-points) and 10 s (5×5×5 k-mesh) on 4 vCPUs (AMD EPYC).", "HSE06 single point with band energies (8 atoms, 75 k-points, bands at 1 k-point): 29 s on 16 vCPUs (AMD EPYC).", "HSE06 single point, 3 runs (24 atoms, 9 k-points, cell with vacuum): 47 s to 2.1 min each on 16 vCPUs, summing to 4.4 min.", "Together these used 6.9 vCPU-hours.", "These runs were for 3 cuts of its faces together."]}}